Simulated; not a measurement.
{"formula": "Cs5NaBr6", "space_group": "C2/m", "property": "effective masses", "method": {"name": "r²SCAN+rVV10 without spin–orbit coupling or phonons, as the bare bands' conductivity masses, averaged over each edge's carriers at 300 K", "program": "The DFT code and BoltzTraP2 26.3.1", "known_error": "We have no test on bands as narrow as its holes', whose masses depend strongly on the functional, and whose real carriers often hop as small polarons, while in our tests the electrons' masses of 12 semiconductors were 8% off HSE06's."}, "notes": ["A carrier's mass is the harmonic mean over directions.", "The distance to the next band is the least at one k-point, among the states within 0.1 eV of the edge.", "The remaining notes are on the crystal's structure and ground state.", "The gap of a halide in r²SCAN+rVV10 is typically 25 to 35% too narrow, by our tests."], "values": {"electron_mass_mₑ": 0.4, "electron_masses_by_direction_mₑ": {"at 15° from [101]": 0.39, "at 14° from [10−1]": 0.4, "along b": 0.41}, "electron_density_of_states_mass_mₑ": 0.39, "effective_density_of_conduction_states_at_300_K_per_cm3": 6.1e+18, "conduction_bottom_at": "Γ", "distance_to_the_next_conduction_band_eV": 1.19, "hole_mass_mₑ": 5.6, "hole_masses_by_direction_mₑ": {"along [10−1]": 5.4, "along b": 5.7, "at 2° from [101]": 5.8}, "hole_density_of_states_mass_mₑ": 15, "effective_density_of_valence_states_at_300_K_per_cm3": 1.5e+21, "valence_top_at": "Γ", "distance_to_the_next_valence_band_eV": 0.0}, "structure": {"cell": {"a": 8.639, "b": 14.842, "c": 8.553, "beta": 109.68}, "sites": [["Cs", "2a", 0, 0, 0], ["Cs", "4g", 0, 0.3236, 0], ["Cs", "4h", 0, 0.1636, 0.5], ["Na", "2d", 0, 0.5, 0.5], ["Br", "4i", 0.2802, 0, 0.739], ["Br", "8j", 0.2237, 0.3502, 0.7261]], "relaxed_in": "r²SCAN+rVV10", "starting_structure": "a calculated one from the Alexandria database"}, "ground_state": {"method": "r²SCAN+rVV10", "program": "dft", "energy_above_hull_meV_per_atom": 70, "magnetic_order": "none"}, "notes_on_the_results": {"notes": ["The interpolation failed our checks on a uniform k-mesh of 125 points, so these masses are from one of 288, with any finer points near the band edges."]}, "run_times": {"this_property": ["r²SCAN+rVV10 single point with band energies, 12 runs (12 atoms, 3×3×3 k-mesh): from 6 s (bands at 39 k-points) to 69 s (bands at 592 k-points) on 16 vCPUs, summing to 6.5 min.", "BoltzTraP2, band interpolation and Boltzmann transport (12 atoms, 14 bands, 550 irreducible k-points): 23 s on 4 vCPUs (Intel Xeon).", "BoltzTraP2, band interpolation and Boltzmann transport (12 atoms, 14 bands, 2,166 irreducible k-points): 88 s on 32 vCPUs (Intel Xeon).", "Together these used 2.5 vCPU-hours."]}}